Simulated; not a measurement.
{"property": "formation energy and charge levels of a defect in a 2D semiconductor or insulator", "host": "monolayer InSe (GaSe type)", "formula": "InSe", "defect": "an interstitial of B inside the layer", "symbol": "B_i", "series": ["Interstitials in monolayer InSe, with what is put in changing", "Monolayers with B as an interstitial, with the host changing"], "method": "Plane-wave PAW DFT in our DFT code, on a free-standing monolayer that repeats only in its plane, with no symmetry and no vibrations. r²SCAN+rVV10 made 94 rough relaxations in a cell of 36 sites at one k-point, from different sites, remade bonds, random moves and net spins, and from the lowest neutral shapes among 120 relaxations in the learned potential PET-MAD and in another. r²SCAN+rVV10 relaxed the lowest few at each charge in the main cell of 144 sites at Γ, and HSE06, which has no dispersion here, relaxed the lowest few of those, and each charge's shape at the next. r²SCAN+rVV10 also tried HSE06's lowest. rev-vdW-DF2 relaxed only r²SCAN+rVV10's lowest, or failing that HSE06's. Each of these three functionals has its own lattice, which is held. Forces were brought under 0.025 eV/Å. The charges from −2 to +2 were tried. The screened hybrid is a single point on HSE06's structure. It is r²SCAN with a share of exact exchange that follows the sheet's calculated screening, from 14% at short range to 100% at long range. Spin–orbit coupling is only in the values that name it, which are single points with any moment along the normal. Each listed charge's lowest state in the main cell was tested by our DFT code's search for lower electronic states. A charged cell is corrected to a lone defect by our own form of the dielectric-slab correction (after Komsa and others, Phys. Rev. X 4, 031044), with r²SCAN+rVV10's static polarisabilities and the far atoms' potentials.", "lab_check_and_known_error": "This kind missed its lab check for levels, sites and ionisation energies, and passed it for the type of doping. The levels were measured by tunnelling in Mo and W dichalcogenides on substrates, while these sheets are free, and are themselves uncertain by 0.1 to 0.35 eV. With spin–orbit shifts added, HSE06's one-electron levels missed 21 measured depths by 0.30 eV on average (14% of the gap, against a mark of 10%), mostly by being shallower, and ordered 87% of clearly different pairs rightly. Its charge transition levels missed 12 by 0.29 eV (15%), the screened hybrid's by 0.27 (14%), and both ordered only 55% rightly. HSE06 had the measured type of doping in 24 of 26 cases, and the site, shape or spin in 10 of 14, some of them measured on thicker crystals, and two hosts' ionisation energies missed by 3% on average. Before doubtful measurements were set aside those were 25 of 29, 10 of 15 and, for three hosts, 6%. No formation energy was checked against a measurement. In r²SCAN+rVV10, and mostly in Mo and W dichalcogenides, a cell about twice as large moved formation energies and levels by 0.02 eV on average (under 1% of the mean energy or gap), though a shallow carrier's can move by 0.2. In that functional VASP repeated 49 formation energies to 0.02 eV on average (0.7% of their mean size), and 99 levels to under 0.01 eV (0.3% of the gap). In 59 cases from across this kind, a search with three times the starts found an HSE06 state that was over 0.1 eV lower (4% of a typical gap) at 10 of 195 charges, by up to 0.85 eV, though at none in a Mo or W dichalcogenide.", "definitions": "A defect counts as named while its guests stay near their sites and no other atom leaves its own by most of a bond. Other defects of the same atoms, such as swaps, weren't searched in full. Charge transition levels are thermodynamic, between the lowest shapes and spins found at each charge, and include the weakly screened energy of charging a sheet in vacuum. Of the band gaps, only the screened hybrid's and G₀W₀'s have that energy too, so a level just beyond another method's edge (a negative depth) can be inside a free sheet's gap. The screened hybrid's depths can be a few tenths of an eV too large, as its gap is mostly wider than G₀W₀'s and lacks spin–orbit coupling. A substrate or a dielectric would narrow the gap, and make donors and acceptors shallower. A carrier spreads over the cell if its mean weight on the outer half of the atoms is over 60% of that on all. A charge that is only such a carrier isn't counted, and a method that doesn't hold a charge has no value for its levels. A defect that is positive at mid-gap acts as a donor, and one that is negative as an acceptor, while a neutral one may still be a deep trap. There two charges are given where a level lies within 0.1 eV, and a neutral defect's spread carrier counts as given up. The screening length is 2π times the in-plane polarisability. One-electron levels are Kohn–Sham eigenvalues above that method's valence band, aligned by the far atoms with no charge correction. They're among the ten bands on either side of the last filled one, less those that spread over the cell. Without spin or spin–orbit coupling each holds two electrons. HSE06's solid reservoirs have r²SCAN+rVV10's cells, which are scaled to its own minimum unless they hold layers, chains or molecules. In a limit that is rich in one of the host's elements, the monolayer sets the other's, and no further compound is considered. A method in which the monolayer is unstable against its elements has no such limits. Heights count from the bent sheet, and nearest atoms are in Å from the defect's middle, with z along the normal. Moments are Hirshfeld's. A small v is a vacancy.", "notes": ["In HSE06 and r²SCAN+rVV10 neutral B_i is metastable, since the same atoms are lower as another defect, which is described at the end. No barrier between them was calculated, and no other neutral value is of that form.", "In r²SCAN+rVV10 the level to the charge -2 lies well inside the conduction band, and isn't listed.", "In the screened hybrid the charge +2 isn't listed as stable, since it's the lowest only at Fermi levels where the perfect sheet itself traps carriers, or within 0.05 eV of those."], "host_values": {"lattice_constants_Å": {"HSE06": [4.039], "r²SCAN+rVV10": [4.007], "rev-vdW-DF2": [4.049]}, "bonds_in_HSE06_Å": {"In–Se": [2.65], "In–In": [2.8]}, "band_gap_eV": {"HSE06": 2.27, "screened hybrid": 3.18, "r²SCAN+rVV10": 2.07, "rev-vdW-DF2": 1.46, "r²SCAN+rVV10 with spin–orbit coupling": 2.05, "G₀W₀ from r²SCAN, on HSE06's structure": 3.02}, "valence_band_from_the_vacuum_eV": {"HSE06": -6.43, "screened hybrid": -6.95, "r²SCAN+rVV10": -6.27, "rev-vdW-DF2": -6.16, "r²SCAN+rVV10 with spin–orbit coupling": -6.24}, "static_screening_length_in_r²SCAN+rVV10_Å": 40.1, "carriers_trapped_by_the_perfect_sheet": {"about": "In the same cells and methods, the sheet with no defect was searched for a pair of holes or of electrons that traps itself, from joined atoms and broken bonds, and in HSE06 for a single carrier, from a few distortions. A positive depth means that they are lower trapped than in the band, and a negative one that the state is metastable. No barrier to trapping was calculated, and none of this was checked against a measurement.", "states": [{"carriers": "a hole", "structure_in_HSE06": "No bond is made or broken. The largest moment is 0.09 μB, on Se.", "transition": "(+1/0)", "above_the_valence_band_eV": {"HSE06": -0.24, "screened hybrid": 0.2}}, {"carriers": "two holes", "structure_in_HSE06": "One In lies 1.09 Å outwards from a site of In, with 3 Se at 2.52 Å. One In lies 1.09 Å outwards from a site of In, with 3 Se at 2.52 Å. Those two sites are 2.80 Å apart, one above the other.", "transition": "(+2/0)", "above_the_valence_band_eV": {"HSE06": -0.41, "screened hybrid": -0.05, "r²SCAN+rVV10": -0.74}}]}, "formation_energy_eV_per_formula_unit": {"HSE06": -1.29, "r²SCAN+rVV10": -1.2, "rev-vdW-DF2": -0.89}}, "formation_energy_when_neutral_eV": {"caution": "Some of these results are doubtful; see the notes after them.", "from α-B": {"HSE06": 3.86, "r²SCAN+rVV10": 3.8, "rev-vdW-DF2": 3.68}, "notes_on_the_results": {"caution": ["At the charge 0 the same atoms were 0.6 eV lower as another defect, in HSE06, which isn't counted."]}}, "energy_released_as_the_free_neutral_atom_joins_the_sheet_eV": {"HSE06": 2.35, "r²SCAN+rVV10": 2.5, "rev-vdW-DF2": 2.51}, "charge_with_the_Fermi_level_at_mid_gap": {"HSE06": "+1", "screened hybrid": "+1", "r²SCAN+rVV10": "+1 or 0", "rev-vdW-DF2": "+1"}, "charges_stable_within_the_gap": {"HSE06": [1, 0, -1], "screened hybrid": [1, 0, -1]}, "charge_transition_levels": [{"transition": "(+2/+1)", "from_the_vacuum_eV": {"HSE06": -6.95, "screened hybrid": -6.93, "r²SCAN+rVV10": -6.89, "rev-vdW-DF2": -7.08, "r²SCAN+rVV10 with spin–orbit coupling": -6.9}, "above_the_valence_band_eV": {"HSE06": -0.51, "screened hybrid": 0.02, "r²SCAN+rVV10": -0.62, "rev-vdW-DF2": -0.92, "r²SCAN+rVV10 with spin–orbit coupling": -0.66}, "below_the_conduction_band_eV": {"HSE06": 2.78, "screened hybrid": 3.16, "r²SCAN+rVV10": 2.7, "rev-vdW-DF2": 2.38, "r²SCAN+rVV10 with spin–orbit coupling": 2.7}, "notes_on_the_results": {"caution": ["In HSE06 and the screened hybrid the perfect sheet's own level for trapped holes is deeper than this one or within 0.2 eV of it, so in this step the defect holds them little better, if at all."]}}, {"transition": "(+1/0)", "caution": "Some of these results are doubtful; see the notes after them.", "from_the_vacuum_eV": {"HSE06": -5.05, "screened hybrid": -5.22, "r²SCAN+rVV10": -5.17, "rev-vdW-DF2": -5.01, "r²SCAN+rVV10 with spin–orbit coupling": -5.16}, "above_the_valence_band_eV": {"HSE06": 1.39, "screened hybrid": 1.72, "r²SCAN+rVV10": 1.1, "rev-vdW-DF2": 1.15, "r²SCAN+rVV10 with spin–orbit coupling": 1.08}, "below_the_conduction_band_eV": {"HSE06": 0.88, "screened hybrid": 1.46, "r²SCAN+rVV10": 0.97, "rev-vdW-DF2": 0.32, "r²SCAN+rVV10 with spin–orbit coupling": 0.97}, "notes_on_the_results": {"caution": ["At the charge 0 the same atoms were 0.6 eV lower as another defect, in HSE06, which isn't counted."]}}, {"transition": "(0/-1)", "caution": "Some of these results are doubtful; see the notes after them.", "from_the_vacuum_eV": {"HSE06": -4.69, "screened hybrid": -4.68, "r²SCAN+rVV10": -4.66, "rev-vdW-DF2": -4.89, "r²SCAN+rVV10 with spin–orbit coupling": -4.66}, "above_the_valence_band_eV": {"HSE06": 1.74, "screened hybrid": 2.26, "r²SCAN+rVV10": 1.61, "rev-vdW-DF2": 1.27, "r²SCAN+rVV10 with spin–orbit coupling": 1.58}, "below_the_conduction_band_eV": {"HSE06": 0.52, "screened hybrid": 0.91, "r²SCAN+rVV10": 0.46, "rev-vdW-DF2": 0.2, "r²SCAN+rVV10 with spin–orbit coupling": 0.46}, "notes_on_the_results": {"caution": ["At the charge 0 the same atoms were 0.6 eV lower as another defect, in HSE06, which isn't counted."]}}], "agreement_of_the_methods": "HSE06, r²SCAN+rVV10 and rev-vdW-DF2 agree on the sign of the formation energy from the elements, and span 0.18 eV, or 5% of the largest. HSE06, screened hybrid, r²SCAN+rVV10 and rev-vdW-DF2 agree on its charge at mid-gap, though a level lies close to there. From the vacuum, the 4 functionals' (+2/+1) levels span 0.19 eV, or 8% of HSE06's gap. From the vacuum, the 4 functionals' (+1/0) levels span 0.21 eV, or 9% of HSE06's gap. From the vacuum, the 4 functionals' (0/-1) levels span 0.23 eV, or 10% of HSE06's gap.", "states": [{"charge": 2, "method": "HSE06", "net_spin_μB": 1, "structure": "One B lies in the sheet's middle plane, bridging two atoms, with 2 Se at 1.98 Å and 2 In at 2.57 Å.", "largest_moments_μB": ["B 0.43", "Se 0.07", "Se 0.07", "In 0.06", "In 0.06"], "Bader_charges_e": ["B +0.26"], "one_electron_levels_in_the_gap_eV": {"HSE06": ["0.09: up, filled, 43% on Se, 29% on B, 28% on In", "1.84: up, empty, 43% on In, 34% on Se, 23% on B", "2.08: up, empty, 56% on Se, 43% on In", "1.56: down, empty, 42% on In, 32% on Se, 26% on B", "2.10: down, empty, 56% on Se, 43% on In", "2.15: down, empty, 39% on In, 34% on Se, 27% on B"], "r²SCAN+rVV10 with spin–orbit coupling": ["1.20: empty", "1.46: empty", "1.76: empty", "1.84 (×2): empty", "2.01: empty"]}, "charge_correction_eV": 2.72, "nearest_atoms": ["B 0.00 0.00 0.00", "Se 0.48 0.67 1.80", "Se 0.48 0.68 -1.80", "In 0.41 -2.08 -1.45", "In 0.41 -2.08 1.45", "In -1.97 2.04 -1.39", "In -1.97 2.04 1.39", "In 2.86 2.05 -1.38", "In 2.86 2.05 1.38"], "next_states_found": [{"higher_by_eV": {"HSE06": 0.13}, "net_spin_μB": 1, "structure": "One In lies 0.70 Å from the sheet's middle plane, with 1 B at 2.29 Å, 2 Se at 2.49 and 2.61 Å and 3 In at 3.06 and 3.38 (×2) Å. One B lies 0.24 Å inwards and 0.82 Å sideways from a site of In, with 2 Se at 2.01 Å and 2 In at 2.29 and 2.39 Å. From it, that site's other neighbours are 1 Se at 4.07 Å. Around a taken site of In, Se–Se has closed from 4.04 to 3.30 Å. The sheet bends by 0.3 Å across the cell."}]}, {"charge": 1, "method": "HSE06", "net_spin_μB": 0, "structure": "One In lies 0.53 Å inwards and 1.38 Å sideways from a site of In, with 1 B at 2.22 Å, 2 Se at 2.52 and 2.68 Å and 1 In at 3.20 Å. From it, that site's other neighbours are 2 Se at 3.40 Å. One In lies 0.32 Å inwards and 1.02 Å sideways from a site of In, with 1 B at 2.28 Å, 2 Se at 2.61 Å and 1 In at 3.20 Å. From it, that site's other neighbours are 1 Se at 3.19 Å. One B lies 0.22 Å inwards and 0.83 Å sideways from a site of In, with 2 Se at 2.07 Å and 2 In at 2.22 and 2.28 Å. Around a taken site of In, Se–Se has closed from 4.04 to 3.34 Å. Those two sites are 2.80 Å apart, one above the other. The sheet bends by 0.3 Å across the cell.", "Bader_charges_e": ["In +0.86", "In +0.88", "B +0.10"], "one_electron_levels_in_the_gap_eV": {"HSE06": ["0.03: filled, 54% on Se, 30% on In, 16% on B"], "r²SCAN+rVV10 with spin–orbit coupling": ["0.09 (×2): filled", "1.98 (×2): empty"]}, "charge_correction_eV": 0.68, "nearest_atoms": ["In 0.00 1.54 0.98", "In 0.00 -0.86 -1.14", "B 0.00 -0.68 1.13", "Se 1.67 -1.13 2.26", "Se -1.67 -1.13 2.26", "Se 0.00 2.29 -1.60", "Se 0.00 3.15 2.91", "Se -2.03 -1.14 -2.75", "Se 2.03 -1.14 -2.75", "In 2.22 4.03 1.67", "In -2.22 4.03 1.67", "In -2.09 -3.55 -1.60", "In 2.08 -3.55 -1.60", "In 2.01 -3.54 1.20", "In -2.01 -3.54 1.20", "In 2.18 3.81 -1.12", "In -2.18 3.81 -1.12", "In 3.89 0.17 1.34", "In -3.89 0.18 1.34", "In 3.97 0.14 -1.45", "In -3.97 0.13 -1.45"], "next_states_found": [{"higher_by_eV": {"HSE06": 0.13}, "net_spin_μB": 0, "structure": "One Se lies 1.56 Å inwards and 0.25 Å sideways from a site of Se, with 1 B at 1.99 Å and 3 In at 2.83 (×2) and 2.98 Å. One B lies 0.87 Å from the sheet's middle plane, bridging two atoms, with 2 Se at 1.94 and 1.99 Å and 1 In at 2.25 Å. Of the host's atoms, these have drawn apart: In–Se from 2.65 to 3.56 Å. The sheet bends by 0.2 Å across the cell."}, {"higher_by_eV": {"HSE06": 0.29}, "net_spin_μB": 0, "structure": "One In lies 0.77 Å outwards and 0.81 Å sideways from a site of In, with 1 B at 2.21 Å and 3 Se at 2.56 (×2) and 3.06 Å. From it, that site's other neighbours are 1 In at 3.93 Å. One B lies 0.66 Å inwards and 0.79 Å sideways from a site of In, with 1 Se at 1.96 Å and 2 In at 2.21 and 2.26 Å. The sheet bends by 0.3 Å across the cell."}]}, {"charge": 0, "method": "HSE06", "net_spin_μB": 1, "structure": "One B lies 0.70 Å from the sheet's middle plane, with 1 Se at 2.01 Å and 2 In at 2.18 and 2.20 Å. Of the host's atoms, these have drawn apart: In–In from 2.80 to 3.81 Å. The sheet bends by 0.2 Å across the cell.", "largest_moments_μB": ["B 0.48", "In 0.08", "Se 0.07", "In 0.07"], "Bader_charges_e": ["B -0.23"], "one_electron_levels_in_the_gap_eV": {"HSE06": ["0.23: up, filled, 51% on Se, 29% on In, 19% on B", "1.16: up, filled, 51% on B, 27% on Se, 22% on In", "0.34: down, filled, 49% on Se, 30% on In, 21% on B"], "r²SCAN+rVV10 with spin–orbit coupling": ["0.26: filled", "0.34: filled", "1.08: filled"]}, "nearest_atoms": ["B 0.00 0.00 0.64", "Se 1.23 -0.83 2.00", "In -1.41 0.73 2.13", "In -0.45 0.16 -1.51", "In 3.43 0.35 1.12", "In 1.31 -3.33 1.11", "In 1.13 3.74 1.52", "Se 1.43 -0.95 -3.03", "In 3.33 0.29 -1.67", "Se -0.90 3.06 3.16"], "next_states_found": [{"higher_by_eV": {"HSE06": 0.13}, "net_spin_μB": 1, "structure": "One In lies 0.72 Å from the sheet's middle plane, bridging two atoms, with 1 B at 2.28 Å, 2 Se at 2.62 and 2.79 Å and 3 In at 3.12 (×2) and 3.39 Å. One In lies 0.37 Å inwards and 1.09 Å sideways from a site of In, with 1 B at 2.25 Å, 2 Se at 2.62 Å and 3 In at 3.12, 3.36 and 3.41 Å. From it, that site's other neighbours are 1 Se at 3.31 Å. One B lies 0.20 Å inwards and 0.88 Å sideways from a site of In, with 2 Se at 2.05 Å and 2 In at 2.25 and 2.28 Å. From it, that site's other neighbours are 1 Se at 4.08 Å. Around a taken site of In, Se–Se has closed from 4.04 to 3.32 Å. Those two sites are 2.80 Å apart, one above the other. The sheet bends by 0.3 Å across the cell."}, {"higher_by_eV": {"HSE06": 0.5}, "net_spin_μB": 1, "structure": "One In lies 0.48 Å inwards and 1.38 Å sideways from a site of In, with 1 B at 2.22 Å, 2 Se at 2.52 and 2.69 Å and 1 In at 3.21 Å. From it, that site's other neighbours are 2 Se at 3.38 Å. One B lies 0.22 Å inwards and 0.84 Å sideways from a site of In, with 2 Se at 2.06 Å and 2 In at 2.22 and 2.28 Å. Around a taken site of In, Se–Se has closed from 4.04 to 3.34 Å. Of the host's atoms, these have drawn apart: In–Se from 2.65 to 3.12 Å. The sheet bends by 0.3 Å across the cell."}]}, {"charge": -1, "method": "HSE06", "net_spin_μB": 0, "structure": "One In lies 0.74 Å outwards and 0.76 Å sideways from a site of In, with 1 B at 2.22 Å, 3 Se at 2.59, 2.63 and 3.10 Å and 1 In at 3.31 Å. From it, that site's other neighbours are 1 In at 3.71 Å. One In lies 0.18 Å inwards and 1.14 Å sideways from a site of In, with 1 B at 2.37 Å, 2 Se at 2.69 and 2.77 Å and 2 In at 2.80 and 3.31 Å. From it, that site's other neighbours are 1 Se at 3.65 Å. One B lies 0.58 Å inwards and 1.05 Å sideways from a site of In, with 1 Se at 2.07 Å and 3 In at 2.22, 2.24 and 2.37 Å. Those two sites are 4.04 Å apart, in one plane of atoms. The sheet bends by 0.2 Å across the cell.", "Bader_charges_e": ["In +0.84", "In +0.76", "B -0.37"], "one_electron_levels_in_the_gap_eV": {"HSE06": ["0.07: filled, 65% on Se, 34% on In", "0.20: filled, 63% on Se, 33% on In", "0.52: filled, 50% on Se, 29% on In, 21% on B", "0.82: filled, 44% on Se, 36% on In, 20% on B"], "r²SCAN+rVV10 with spin–orbit coupling": ["0.08 (×2): filled", "0.22 (×2): filled", "0.55 (×2): filled", "0.90 (×2): filled"]}, "charge_correction_eV": 0.68, "nearest_atoms": ["In -1.37 -0.62 2.24", "In 1.04 1.42 1.27", "B 0.33 -0.80 0.83", "Se 1.35 -2.09 2.08", "In -0.34 -1.01 -1.30", "Se -3.12 -2.30 3.14", "Se 1.31 4.77 2.69", "Se -0.87 1.75 3.25", "In 1.30 2.57 -1.27", "Se 3.36 1.19 2.61", "In 3.61 -1.03 1.22", "In -2.72 2.64 1.60", "In -4.88 -0.98 1.59", "In 1.34 -4.56 1.16", "In 3.42 -0.99 -1.58", "In 3.22 5.96 1.49", "In 5.27 2.51 1.36", "In -0.61 5.99 1.53", "In -2.74 -4.43 1.54", "Se -4.81 1.40 2.76"]}], "lowest_neutral_shapes_of_the_search": [{"method": "r²SCAN+rVV10, roughly, in the small cell", "above_the_lowest_eV": 0.0, "net_spin_μB": 1, "structure": "One In lies 0.64 Å outwards and 0.87 Å sideways from a site of In, with 1 B at 2.19 Å and 3 Se at 2.60 (×2) and 3.02 Å. From it, that site's other neighbours are 1 In at 3.81 Å. One B lies 0.73 Å inwards and 0.81 Å sideways from a site of In, with 1 Se at 2.02 Å and 2 In at 2.19 Å. The sheet bends by 0.2 Å across the cell."}, {"method": "r²SCAN+rVV10, roughly, in the small cell", "above_the_lowest_eV": 0.22, "net_spin_μB": 1, "structure": "One B lies in the sheet's middle plane, in a hollow, with 4 In at 2.35 Å. Of the host's atoms, these have drawn together: In–In from 4.01 to 3.18 Å (×2). Of the host's atoms, these have drawn apart: In–In from 2.78 to 3.43 Å (×2)."}, {"method": "r²SCAN+rVV10, roughly, in the small cell", "above_the_lowest_eV": 0.27, "net_spin_μB": 1, "structure": "One In lies 0.83 Å from the sheet's middle plane, with 1 B at 2.29 Å, 2 Se at 2.65 and 3.08 Å and 4 In at 2.99, 3.10 (×2) and 3.26 Å. One B lies 0.32 Å inwards and 0.73 Å sideways from a site of In, with 2 Se at 2.04 and 2.09 Å and 2 In at 2.29 Å. From it, that site's other neighbours are 1 Se at 4.04 Å. Around a taken site of In, Se–Se has closed from 4.01 to 3.25 Å."}, {"method": "r²SCAN+rVV10, roughly, in the small cell", "above_the_lowest_eV": 0.77, "net_spin_μB": 1, "structure": "One B lies in the sheet's middle plane, in a hollow, with 6 In at 2.63 (×4) and 2.66 (×2) Å."}], "the_same_neutral_atoms_as_another_defect": {"lower_by_eV": {"HSE06": 0.64, "r²SCAN+rVV10": 0.64}, "method": "HSE06", "net_spin_μB": 1, "structure": "One Se lies 1.14 Å outwards and 0.72 Å sideways from a site of Se, with 1 B at 1.84 Å and 1 In at 2.80 Å. From it, that site's other neighbours are 2 In at 3.67 Å. One B lies 0.35 Å inwards and 0.32 Å sideways from a site of Se, with 1 Se at 1.84 Å and 2 In at 2.34 Å."}, "run_times": ["r²SCAN+rVV10 single point in our DFT code (36 atoms): 12 s on 4 vCPUs (AMD EPYC).", "r²SCAN+rVV10 rough relaxations of the search, up to eight in turn, in our DFT code, 19 runs (37 atoms): 42 to 1,186 s each on 4 vCPUs (AMD EPYC 9755).", "relaxations with a learned potential, and not DFT (37 atoms): 12 s on one shared H100.", "relaxations with the learned potential PET-MAD, and not DFT (37 atoms): 111 s on 16 vCPUs (AMD EPYC).", "r²SCAN+rVV10 single point in our DFT code, 6 runs (144 to 145 atoms): 79 to 303 s each on 16 vCPUs (AMD EPYC, AMD EPYC 9755, Intel Xeon 6975P-C).", "r²SCAN+rVV10 relaxation in our DFT code, 15 runs (145 atoms): 284 to 958 s each on 16 vCPUs (AMD EPYC 9755, Intel Xeon 6975P-C).", "HSE06 single point in our DFT code (144 atoms): 15 s on one H200.", "HSE06 relaxation in our DFT code, 16 runs (145 atoms): 18 to 37 s each on one H100.", "r²SCAN+rVV10 search for a lower electronic state in our DFT code, 4 runs (145 atoms): 538 to 717 s each on 16 vCPUs (AMD EPYC 9755, Intel Xeon 6975P-C).", "HSE06 search for a lower electronic state in our DFT code, 5 runs (145 atoms): 47 to 58 s each on one H100.", "screened hybrid single point in our DFT code (144 atoms): 53 s on one H200.", "screened hybrid single point with a search for a lower electronic state in our DFT code, 4 runs (145 atoms): 76 to 217 s each on one H100.", "rev-vdW-DF2 single point in our DFT code (144 atoms): 48 s on 16 vCPUs (AMD EPYC).", "rev-vdW-DF2 relaxation with a search for a lower electronic state in our DFT code, 4 runs (145 atoms): 246 to 661 s each on 16 vCPUs (AMD EPYC 9755, Intel Xeon 6975P-C).", "r²SCAN+rVV10 spin–orbit single point in our DFT code (144 atoms): 18 s on one H200.", "r²SCAN+rVV10 spin–orbit single point with a search for a lower electronic state in our DFT code, 4 runs (145 atoms): 18 to 55 s each on one H100.", "r²SCAN+rVV10 search for a lower electronic state in our DFT code, in which at least one calculation stopped for want of memory (145 atoms): 346 s on 16 vCPUs (Intel Xeon 6975P-C).", "r²SCAN+rVV10 search for a lower electronic state in our DFT code (145 atoms): 19 s on one H100."]}